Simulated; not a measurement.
{"formula": "SrLaAsO", "space_group": "Pmc2_1", "property": "band gap", "method": {"name": "HSE06, without phonons or spin–orbit coupling, but for the values that name the coupling", "program": "dft", "known_error": "In our tests on 27 semiconductors to which it gave under 1 eV, HSE06 missed the measured gap by 0.2 eV on average."}, "values": {"band_gap_eV": 0.87, "gap_type": "direct", "valence_top_at": "Γ", "conduction_bottom_at": "Γ", "least_direct_gap_eV": 0.87, "band_gap_with_spin_orbit_eV": 0.86}, "structure": {"cell": {"a": 4.456, "b": 6.884, "c": 7.125}, "sites": [["Sr", "2a", 0, 0.1391, 0], ["La", "2b", 0.5, 0.4648, 0.3168], ["As", "2a", 0, 0.3039, 0.5759], ["O", "2b", 0.5, 0.2786, 0.0458]], "relaxed_in": "r²SCAN+rVV10", "starting_structure": "a calculated one from the Open Quantum Materials Database"}, "ground_state": {"method": "r²SCAN+rVV10", "program": "dft", "energy_above_hull_meV_per_atom": 134, "band_gap_eV": 0.66, "magnetic_order": "none"}, "notes_on_the_results": {"notes": ["The gap with spin–orbit coupling is HSE06's, less the 0.01 eV that the coupling takes from the gap in r²SCAN on this structure."]}, "run_times": {"this_property": ["HSE06 single point with band energies (8 atoms, 64 k-points, bands at 1 k-point): 22 s on 16 vCPUs (AMD EPYC).", "r²SCAN single point, 2 runs (8 atoms): 9 s (48 k-points) and 19 s (200 k-points) on 4 vCPUs (AMD EPYC).", "r²SCAN single point with band energies (8 atoms, 120 k-points, bands at 125 k-points): 7 s on 16 vCPUs (AMD EPYC).", "r²SCAN single point with band energies (8 atoms, 120 k-points, bands at 4 k-points): 17 s on 4 vCPUs (AMD EPYC).", "r²SCAN+SOC single point with band energies (8 atoms, 72 k-points, with a search for the band edges over many further k-points): 31 s on 16 vCPUs (AMD EPYC).", "Together these used 19 vCPU-minutes.", "Of these, the runs added for a study of the band edges with spin–orbit coupling (methods run: r²SCAN, r²SCAN+SOC) used 13 vCPU-minutes.", "A calculation may also rest on runs that weren't added for it."]}}